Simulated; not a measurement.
{"formula": "Hf4RhZn", "space_group": "P4/mmm", "property": "optical response and colour of a metal", "method": {"name": "r²SCAN", "program": "dft", "known_error": "In our tests on 21 metals, its reflectance near 633 nm missed the measured one by 4 percentage points in the median, but by 19 to 28 in copper, TiN and AuAl₂, and in an earlier test by 38 in VN."}, "notes": ["The spectrum is that of independent particles, without local fields or spin–orbit coupling. The free electrons' damping isn't calculated, but taken as 0.1 eV. The transitions between bands are smeared by 0.1 eV, and their lifetimes, which would smooth peaks and dips, are left out.", "A reflectance is a flat surface's at normal incidence, and the colour is that of its mirror reflection in daylight. They and ε are means over polarisations. The film is free-standing and has that mean ε, and the sunlight is AM1.5G. The sphere is far smaller than the wavelength, and a value for a range is a mean over photon energy. The dip is the lowest clear local minimum from 390 to 750 nm, and its place is only rough.", "The lowest plasmon is taken as the first energy at which ε₁ rises through zero with an ε₂ under 2, or under 5 if that zero is sharp. The strongest peak of energy loss can lie far higher. Over 8 eV ε₁ often grazes zero, so the plasmon can be many eV wide, and another zero could have counted. Its energy hasn't been tested against measurement."], "structure": {"cell": {"a": 3.247, "c": 10.847}, "sites": [["Hf", "2g", 0, 0, 0.3379], ["Hf", "2h", 0.5, 0.5, 0.1516], ["Rh", "1a", 0, 0, 0], ["Zn", "1d", 0.5, 0.5, 0.5]], "relaxed_in": "r²SCAN", "starting_structure": "a guess, made by putting other elements into another crystal's structure, and relaxing or resizing it with learned potentials"}, "values": {"unscreened_plasma_energy_of_free_electrons_eV": 4.01, "least_unscreened_plasma_energy_over_polarisations_eV": 2.92, "polarisation_of_plasmon_and_onset": "across c", "lowest_plasmon_eV": 13.64, "interband_onset_eV": null, "reflectance_percent": {"450 nm": 54, "550 nm": 54, "633 nm": 50, "650 nm": 49}, "permittivity_at_633_nm": {"ε1": 7.5, "ε2": 21}, "dip_in_reflectance": {"wavelength_nm": 700, "reflectance_percent": 46}, "interband_ε2": {"0.5 eV": 54, "0.75 eV": 39, "1 eV": 29, "1.25 eV": 25, "1.5 eV": 20, "2 eV": 21, "3 eV": 17, "5 eV": 9.2}, "colour_CIELAB": {"L*": 78, "a*": -2, "b*": -1, "C*": 2}, "sunlight_absorbed_by_an_opaque_piece_percent": 44, "daylight_through_a_10_nm_film_percent": 20, "width_of_hyperbolic_range_eV": 0.0, "absorption_of_a_small_sphere_in_water_um2_per_um3": {"400 to 700 nm": 12, "700 to 1350 nm": 6.2}, "mean_interband_ε2_from_800_to_2500_nm": 32}, "ground_state": {"method": "r²SCAN", "program": "dft", "energy_above_hull_meV_per_atom": 0, "magnetic_order": "none"}, "notes_on_the_results": {"notes": ["The free electrons' plasma energy is 4.01 eV (4.5 across c and 2.9 along c). The plasmon is given for light polarised across c, where the crystal conducts best. That polarisation's ε₁ first rises through zero at 1.58 eV, but with an ε₂ of 15 that is too damped to count as a plasmon. The lowest zero that is sharp, or has little loss, is the plasmon at 13.64 eV.", "Up to 8 eV, the mean ε₂ of the transitions between bands has local peaks of 23 at 2.2 eV and 12 at 4.6 eV. For light polarised across c, the ε₂ of the transitions between bands is already over 1 at 0.3 eV, the lowest energy that is looked at, so no onset is given. A clear window, in which it stays under 1 just above the plasmon, is looked for only where the plasmon lies under 5 eV.", "At 633 nm, by axis, ε is 10 + 16i across c and 2.2 + 31i along c. Depending on the polarisation, it reflects 45% across c and 59% along c, a contrast of 14 points.", "Between 0.5 and 5 eV, a small sphere of it in water absorbs with its most prominent peak at 1.64 eV, where its cross-section for each volume is 9.4 μm² per μm³ and ε is 1.6 + 14i for the polarisation that absorbs most. By 5 eV that cross-section has risen further, to 57. The sphere's plasmon needs ε₁ near −3.5 and a small ε₂.", "From 0.69 eV to 1.57 eV, ε₁ is negative for one polarisation and positive for another, and that is the widest of several such stretches. But to count as hyperbolic it has to be larger in size than ε₂ in both, and no such range is 0.05 eV wide. Within that stretch it comes nearest at 1.07 eV, where ε is −11 + 27i across c and 13 + 33i along c."]}, "run_times": {"this_property": ["r²SCAN single point with independent-particle optics (6 atoms, 512 k-points, 128-point k-mesh for the optics, 127 bands, k·p interpolation between the k-points): 58 s on 4 vCPUs (AMD EPYC)."]}}